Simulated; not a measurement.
{"series": "X• + H₂ → X–H + H (X is the site's own atom), at the dangling bond that H168 leaves in a stack of Al₂O₃ on Al₀.₂₅Ga₀.₇₅N(0001), and in stacks of the same bonding, by the channel's share of Al", "what_changes": "the channel's share of Al", "about": "These values are gathered from the members' own records, and the series may have further members that aren't given here. A pair of members is compared in the methods that have both. The methods disagree on it if two put it in opposite orders, each by more than any stated margin, and it's otherwise too close to tell if one is within that margin. Signs are counted likewise. A percentage is null where the mean size is within the margin. Agreement between methods doesn't show that they're right.", "quantities": [{"quantity": "the barrier from the start, in eV", "methods_and_checks": [{"for": ["0%: a dangling bond on N, backed by three Ga, with GaN"], "about": "Plane-wave PAW DFT, with waves that fade out about a cutoff of 510 eV and end at 561, the one k-point (¼, ¼, ¼) and 0.01 eV of Gaussian smearing. A learned potential proposed each route, and r²SCAN and HSE06 each relaxed its ends and its elastic band, unless a member's note says otherwise. The other hybrids are single points on HSE06's path, and the other functionals on r²SCAN's. Each member has its own lowest route, so the partner atoms can differ, as well as what the series changes. A route has a start and an end. Each is this route's own local minimum, with the reactants or the products side by side, and their lowest form can lie well under it. A site alone was relaxed once from the clean stack's structure, with no search for lower forms. Against 10 measured activation energies of H₂'s reaction with dangling bonds and of the H's loss, with zero-point terms, HSE06 was 0.35 eV off on average (16% of their size). That missed our marks, but beat predicting no change between like cases. The others' mean misses were: HISS 0.36 eV (17%), r²SCAN 0.39 eV (18%). At the Si and Ge of a channel, its barriers counted from H₂ in the gas were on average 0.33 eV too low (21%), and its energies to free an H atom 0.48 eV too high (18%). Some of the measured barriers count from H₂ dissolved in the oxide, which could move that first error by 0.1 eV (6%) either way. Those are all in Si, SiGe, SiC or SiO₂, and no other material's, passivant's or step's energy was checked. On Al₂O₃ on GaN(0001): The disorder of so small a cell leaves a built-in field of about 0.9 V/nm in the film, in HSE06, which shifts its levels with depth. The Al₂O₃ has partly ordered, following the crystal, with its O in five planes, so it is no true glass, though its band edges are taken as the glass's."}, {"for": ["25%: a dangling bond on N, backed by three Al, with Al₀.₂₅Ga₀.₇₅N"], "about": "Plane-wave PAW DFT, with waves that fade out about a cutoff of 510 eV and end at 561, the one k-point (¼, ¼, ¼) and 0.01 eV of Gaussian smearing. A learned potential proposed each route, and r²SCAN and HSE06 each relaxed its ends and its elastic band, unless a member's note says otherwise. The other hybrids are single points on HSE06's path, and the other functionals on r²SCAN's. Each member has its own lowest route, so the partner atoms can differ, as well as what the series changes. A route has a start and an end. Each is this route's own local minimum, with the reactants or the products side by side, and their lowest form can lie well under it. A site alone was relaxed once from the clean stack's structure, with no search for lower forms. Against 10 measured activation energies of H₂'s reaction with dangling bonds and of the H's loss, with zero-point terms, HSE06 was 0.35 eV off on average (16% of their size). That missed our marks, but beat predicting no change between like cases. The others' mean misses were: HISS 0.36 eV (17%), r²SCAN 0.39 eV (18%). At the Si and Ge of a channel, its barriers counted from H₂ in the gas were on average 0.33 eV too low (21%), and its energies to free an H atom 0.48 eV too high (18%). Some of the measured barriers count from H₂ dissolved in the oxide, which could move that first error by 0.1 eV (6%) either way. Those are all in Si, SiGe, SiC or SiO₂, and no other material's, passivant's or step's energy was checked. On Al₂O₃ on Al₀.₂₅Ga₀.₇₅N(0001): The disorder of so small a cell leaves a built-in field of about 0.6 V/nm in the film, in HSE06, which shifts its levels with depth. The Al₂O₃ has partly ordered, following the crystal, with its O in five planes, so it is no true glass, though its band edges are taken as the glass's."}], "members": [{"member": "0%: a dangling bond on N, backed by three Ga, with GaN", "note": "In HSE06 and r²SCAN the start reacted as it relaxed, so it was relaxed again with N6–H286 held apart, at about a learned potential's distance. It is no minimum, and energies that count from it depend on that distance. In HSE06 and r²SCAN the H that is given off ends bonded to Al202, and not as a free atom. In HSE06 and r²SCAN the program warned that the band's barrier is doubtful. In HSE06 and r²SCAN no point of the path is higher than its start, which stands for the top.", "HSE06": 0.0, "HISS": 0.0, "LC-ωPBE": 0.0, "r²SCAN": 0.0, "r²SCAN+rVV10": 0.0, "RPBE": 0.0}, {"member": "25%: a dangling bond on N, backed by three Al, with Al₀.₂₅Ga₀.₇₅N", "note": "In HSE06 and r²SCAN the start reacted as it relaxed, so it was relaxed again with N6–H286 held apart, at about a learned potential's distance. It is no minimum, and energies that count from it depend on that distance. In HSE06 and r²SCAN the start's H₂ is stretched, so it is bound to the site and not free. In HSE06 and r²SCAN the H that is given off ends bonded to Al202, and not as a free atom. In HSE06 and r²SCAN the program warned that the band's barrier is doubtful. In HSE06 and r²SCAN no point of the path is higher than its start, which stands for the top.", "HSE06": 0.0, "HISS": 0.0, "LC-ωPBE": 0.0, "r²SCAN": 0.0, "r²SCAN+rVV10": 0.0, "RPBE": 0.0}], "agreement": {"margin": 0.05, "all methods": {"on_each_member's_sign": {"agree": 0, "disagree": 0, "too_close_to_tell": 2}, "on_each_pair's_order": {"agree": 0, "disagree": 0, "too_close_to_tell": 1}}, "HISS against HSE06": {"on_each_member's_sign": {"agree": 0, "disagree": 0, "too_close_to_tell": 2}, "on_each_pair's_order": {"agree": 0, "disagree": 0, "too_close_to_tell": 1}, "mean_difference": 0.0, "mean_absolute_difference_as_percent_of_the_mean_size": null, "mean_absolute_difference_in_changes_between_members_as_percent_of_their_mean_size": null}, "LC-ωPBE against HSE06": {"on_each_member's_sign": {"agree": 0, "disagree": 0, "too_close_to_tell": 2}, "on_each_pair's_order": {"agree": 0, "disagree": 0, "too_close_to_tell": 1}, "mean_difference": 0.0, "mean_absolute_difference_as_percent_of_the_mean_size": null, "mean_absolute_difference_in_changes_between_members_as_percent_of_their_mean_size": null}, "r²SCAN against HSE06": {"on_each_member's_sign": {"agree": 0, "disagree": 0, "too_close_to_tell": 2}, "on_each_pair's_order": {"agree": 0, "disagree": 0, "too_close_to_tell": 1}, "mean_difference": 0.0, "mean_absolute_difference_as_percent_of_the_mean_size": null, "mean_absolute_difference_in_changes_between_members_as_percent_of_their_mean_size": null}, "r²SCAN+rVV10 against HSE06": {"on_each_member's_sign": {"agree": 0, "disagree": 0, "too_close_to_tell": 2}, "on_each_pair's_order": {"agree": 0, "disagree": 0, "too_close_to_tell": 1}, "mean_difference": 0.0, "mean_absolute_difference_as_percent_of_the_mean_size": null, "mean_absolute_difference_in_changes_between_members_as_percent_of_their_mean_size": null}, "RPBE against HSE06": {"on_each_member's_sign": {"agree": 0, "disagree": 0, "too_close_to_tell": 2}, "on_each_pair's_order": {"agree": 0, "disagree": 0, "too_close_to_tell": 1}, "mean_difference": 0.0, "mean_absolute_difference_as_percent_of_the_mean_size": null, "mean_absolute_difference_in_changes_between_members_as_percent_of_their_mean_size": null}}}, {"quantity": "the reverse barrier, in eV", "methods_and_checks": [{"for": ["0%: a dangling bond on N, backed by three Ga, with GaN"], "about": "Plane-wave PAW DFT, with waves that fade out about a cutoff of 510 eV and end at 561, the one k-point (¼, ¼, ¼) and 0.01 eV of Gaussian smearing. A learned potential proposed each route, and r²SCAN and HSE06 each relaxed its ends and its elastic band, unless a member's note says otherwise. The other hybrids are single points on HSE06's path, and the other functionals on r²SCAN's. Each member has its own lowest route, so the partner atoms can differ, as well as what the series changes. A route has a start and an end. Each is this route's own local minimum, with the reactants or the products side by side, and their lowest form can lie well under it. A site alone was relaxed once from the clean stack's structure, with no search for lower forms. Against 10 measured activation energies of H₂'s reaction with dangling bonds and of the H's loss, with zero-point terms, HSE06 was 0.35 eV off on average (16% of their size). That missed our marks, but beat predicting no change between like cases. The others' mean misses were: HISS 0.36 eV (17%), r²SCAN 0.39 eV (18%). At the Si and Ge of a channel, its barriers counted from H₂ in the gas were on average 0.33 eV too low (21%), and its energies to free an H atom 0.48 eV too high (18%). Some of the measured barriers count from H₂ dissolved in the oxide, which could move that first error by 0.1 eV (6%) either way. Those are all in Si, SiGe, SiC or SiO₂, and no other material's, passivant's or step's energy was checked. On Al₂O₃ on GaN(0001): The disorder of so small a cell leaves a built-in field of about 0.9 V/nm in the film, in HSE06, which shifts its levels with depth. The Al₂O₃ has partly ordered, following the crystal, with its O in five planes, so it is no true glass, though its band edges are taken as the glass's."}, {"for": ["25%: a dangling bond on N, backed by three Al, with Al₀.₂₅Ga₀.₇₅N"], "about": "Plane-wave PAW DFT, with waves that fade out about a cutoff of 510 eV and end at 561, the one k-point (¼, ¼, ¼) and 0.01 eV of Gaussian smearing. A learned potential proposed each route, and r²SCAN and HSE06 each relaxed its ends and its elastic band, unless a member's note says otherwise. The other hybrids are single points on HSE06's path, and the other functionals on r²SCAN's. Each member has its own lowest route, so the partner atoms can differ, as well as what the series changes. A route has a start and an end. Each is this route's own local minimum, with the reactants or the products side by side, and their lowest form can lie well under it. A site alone was relaxed once from the clean stack's structure, with no search for lower forms. Against 10 measured activation energies of H₂'s reaction with dangling bonds and of the H's loss, with zero-point terms, HSE06 was 0.35 eV off on average (16% of their size). That missed our marks, but beat predicting no change between like cases. The others' mean misses were: HISS 0.36 eV (17%), r²SCAN 0.39 eV (18%). At the Si and Ge of a channel, its barriers counted from H₂ in the gas were on average 0.33 eV too low (21%), and its energies to free an H atom 0.48 eV too high (18%). Some of the measured barriers count from H₂ dissolved in the oxide, which could move that first error by 0.1 eV (6%) either way. Those are all in Si, SiGe, SiC or SiO₂, and no other material's, passivant's or step's energy was checked. On Al₂O₃ on Al₀.₂₅Ga₀.₇₅N(0001): The disorder of so small a cell leaves a built-in field of about 0.6 V/nm in the film, in HSE06, which shifts its levels with depth. The Al₂O₃ has partly ordered, following the crystal, with its O in five planes, so it is no true glass, though its band edges are taken as the glass's."}], "members": [{"member": "0%: a dangling bond on N, backed by three Ga, with GaN", "note": "In HSE06 and r²SCAN the start reacted as it relaxed, so it was relaxed again with N6–H286 held apart, at about a learned potential's distance. It is no minimum, and energies that count from it depend on that distance. In HSE06 and r²SCAN the H that is given off ends bonded to Al202, and not as a free atom. In HSE06 and r²SCAN the program warned that the band's barrier is doubtful. In HSE06 and r²SCAN no point of the path is higher than its start, which stands for the top.", "HSE06": 0.84, "HISS": 0.74, "LC-ωPBE": 0.88, "r²SCAN": 0.76, "r²SCAN+rVV10": 0.77, "RPBE": 0.79}, {"member": "25%: a dangling bond on N, backed by three Al, with Al₀.₂₅Ga₀.₇₅N", "note": "In HSE06 and r²SCAN the start reacted as it relaxed, so it was relaxed again with N6–H286 held apart, at about a learned potential's distance. It is no minimum, and energies that count from it depend on that distance. In HSE06 and r²SCAN the start's H₂ is stretched, so it is bound to the site and not free. In HSE06 and r²SCAN the H that is given off ends bonded to Al202, and not as a free atom. In HSE06 and r²SCAN the program warned that the band's barrier is doubtful. In HSE06 and r²SCAN no point of the path is higher than its start, which stands for the top.", "HSE06": 0.75, "HISS": 0.75, "LC-ωPBE": 0.89, "r²SCAN": 0.66, "r²SCAN+rVV10": 0.66, "RPBE": 0.6}], "agreement": {"margin": 0.05, "all methods": {"on_each_member's_sign": {"agree": 2, "disagree": 0}, "on_each_pair's_order": {"agree": 0, "disagree": 0, "too_close_to_tell": 1}}, "HISS against HSE06": {"on_each_member's_sign": {"agree": 2, "disagree": 0}, "on_each_pair's_order": {"agree": 0, "disagree": 0, "too_close_to_tell": 1}, "mean_difference": -0.05, "mean_absolute_difference_as_percent_of_the_mean_size": 6.3, "mean_absolute_difference_in_changes_between_members_as_percent_of_their_mean_size": 111.1}, "LC-ωPBE against HSE06": {"on_each_member's_sign": {"agree": 2, "disagree": 0}, "on_each_pair's_order": {"agree": 0, "disagree": 0, "too_close_to_tell": 1}, "mean_difference": 0.09, "mean_absolute_difference_as_percent_of_the_mean_size": 11.3, "mean_absolute_difference_in_changes_between_members_as_percent_of_their_mean_size": 111.1}, "r²SCAN against HSE06": {"on_each_member's_sign": {"agree": 2, "disagree": 0}, "on_each_pair's_order": {"agree": 1, "disagree": 0}, "mean_difference": -0.085, "mean_absolute_difference_as_percent_of_the_mean_size": 10.7, "mean_absolute_difference_in_changes_between_members_as_percent_of_their_mean_size": 11.1}, "r²SCAN+rVV10 against HSE06": {"on_each_member's_sign": {"agree": 2, "disagree": 0}, "on_each_pair's_order": {"agree": 1, "disagree": 0}, "mean_difference": -0.08, "mean_absolute_difference_as_percent_of_the_mean_size": 10.1, "mean_absolute_difference_in_changes_between_members_as_percent_of_their_mean_size": 22.2}, "RPBE against HSE06": {"on_each_member's_sign": {"agree": 2, "disagree": 0}, "on_each_pair's_order": {"agree": 1, "disagree": 0}, "mean_difference": -0.1, "mean_absolute_difference_as_percent_of_the_mean_size": 12.6, "mean_absolute_difference_in_changes_between_members_as_percent_of_their_mean_size": 111.1}}}, {"quantity": "the reaction energy, in eV", "methods_and_checks": [{"for": ["0%: a dangling bond on N, backed by three Ga, with GaN"], "about": "Plane-wave PAW DFT, with waves that fade out about a cutoff of 510 eV and end at 561, the one k-point (¼, ¼, ¼) and 0.01 eV of Gaussian smearing. A learned potential proposed each route, and r²SCAN and HSE06 each relaxed its ends and its elastic band, unless a member's note says otherwise. The other hybrids are single points on HSE06's path, and the other functionals on r²SCAN's. Each member has its own lowest route, so the partner atoms can differ, as well as what the series changes. A route has a start and an end. Each is this route's own local minimum, with the reactants or the products side by side, and their lowest form can lie well under it. A site alone was relaxed once from the clean stack's structure, with no search for lower forms. Against 10 measured activation energies of H₂'s reaction with dangling bonds and of the H's loss, with zero-point terms, HSE06 was 0.35 eV off on average (16% of their size). That missed our marks, but beat predicting no change between like cases. The others' mean misses were: HISS 0.36 eV (17%), r²SCAN 0.39 eV (18%). At the Si and Ge of a channel, its barriers counted from H₂ in the gas were on average 0.33 eV too low (21%), and its energies to free an H atom 0.48 eV too high (18%). Some of the measured barriers count from H₂ dissolved in the oxide, which could move that first error by 0.1 eV (6%) either way. Those are all in Si, SiGe, SiC or SiO₂, and no other material's, passivant's or step's energy was checked. On Al₂O₃ on GaN(0001): The disorder of so small a cell leaves a built-in field of about 0.9 V/nm in the film, in HSE06, which shifts its levels with depth. The Al₂O₃ has partly ordered, following the crystal, with its O in five planes, so it is no true glass, though its band edges are taken as the glass's."}, {"for": ["25%: a dangling bond on N, backed by three Al, with Al₀.₂₅Ga₀.₇₅N"], "about": "Plane-wave PAW DFT, with waves that fade out about a cutoff of 510 eV and end at 561, the one k-point (¼, ¼, ¼) and 0.01 eV of Gaussian smearing. A learned potential proposed each route, and r²SCAN and HSE06 each relaxed its ends and its elastic band, unless a member's note says otherwise. The other hybrids are single points on HSE06's path, and the other functionals on r²SCAN's. Each member has its own lowest route, so the partner atoms can differ, as well as what the series changes. A route has a start and an end. Each is this route's own local minimum, with the reactants or the products side by side, and their lowest form can lie well under it. A site alone was relaxed once from the clean stack's structure, with no search for lower forms. Against 10 measured activation energies of H₂'s reaction with dangling bonds and of the H's loss, with zero-point terms, HSE06 was 0.35 eV off on average (16% of their size). That missed our marks, but beat predicting no change between like cases. The others' mean misses were: HISS 0.36 eV (17%), r²SCAN 0.39 eV (18%). At the Si and Ge of a channel, its barriers counted from H₂ in the gas were on average 0.33 eV too low (21%), and its energies to free an H atom 0.48 eV too high (18%). Some of the measured barriers count from H₂ dissolved in the oxide, which could move that first error by 0.1 eV (6%) either way. Those are all in Si, SiGe, SiC or SiO₂, and no other material's, passivant's or step's energy was checked. On Al₂O₃ on Al₀.₂₅Ga₀.₇₅N(0001): The disorder of so small a cell leaves a built-in field of about 0.6 V/nm in the film, in HSE06, which shifts its levels with depth. The Al₂O₃ has partly ordered, following the crystal, with its O in five planes, so it is no true glass, though its band edges are taken as the glass's."}], "members": [{"member": "0%: a dangling bond on N, backed by three Ga, with GaN", "note": "In HSE06 and r²SCAN the start reacted as it relaxed, so it was relaxed again with N6–H286 held apart, at about a learned potential's distance. It is no minimum, and energies that count from it depend on that distance. In HSE06 and r²SCAN the H that is given off ends bonded to Al202, and not as a free atom. In HSE06 and r²SCAN the program warned that the band's barrier is doubtful. In HSE06 and r²SCAN no point of the path is higher than its start, which stands for the top.", "HSE06": -0.84, "HISS": -0.74, "LC-ωPBE": -0.88, "r²SCAN": -0.76, "r²SCAN+rVV10": -0.77, "RPBE": -0.79}, {"member": "25%: a dangling bond on N, backed by three Al, with Al₀.₂₅Ga₀.₇₅N", "note": "In HSE06 and r²SCAN the start reacted as it relaxed, so it was relaxed again with N6–H286 held apart, at about a learned potential's distance. It is no minimum, and energies that count from it depend on that distance. In HSE06 and r²SCAN the start's H₂ is stretched, so it is bound to the site and not free. In HSE06 and r²SCAN the H that is given off ends bonded to Al202, and not as a free atom. In HSE06 and r²SCAN the program warned that the band's barrier is doubtful. In HSE06 and r²SCAN no point of the path is higher than its start, which stands for the top.", "HSE06": -0.75, "HISS": -0.75, "LC-ωPBE": -0.89, "r²SCAN": -0.66, "r²SCAN+rVV10": -0.66, "RPBE": -0.6}], "agreement": {"margin": 0.05, "all methods": {"on_each_member's_sign": {"agree": 2, "disagree": 0}, "on_each_pair's_order": {"agree": 0, "disagree": 0, "too_close_to_tell": 1}}, "HISS against HSE06": {"on_each_member's_sign": {"agree": 2, "disagree": 0}, "on_each_pair's_order": {"agree": 0, "disagree": 0, "too_close_to_tell": 1}, "mean_difference": 0.05, "mean_absolute_difference_as_percent_of_the_mean_size": 6.3, "mean_absolute_difference_in_changes_between_members_as_percent_of_their_mean_size": 111.1}, "LC-ωPBE against HSE06": {"on_each_member's_sign": {"agree": 2, "disagree": 0}, "on_each_pair's_order": {"agree": 0, "disagree": 0, "too_close_to_tell": 1}, "mean_difference": -0.09, "mean_absolute_difference_as_percent_of_the_mean_size": 11.3, "mean_absolute_difference_in_changes_between_members_as_percent_of_their_mean_size": 111.1}, "r²SCAN against HSE06": {"on_each_member's_sign": {"agree": 2, "disagree": 0}, "on_each_pair's_order": {"agree": 1, "disagree": 0}, "mean_difference": 0.085, "mean_absolute_difference_as_percent_of_the_mean_size": 10.7, "mean_absolute_difference_in_changes_between_members_as_percent_of_their_mean_size": 11.1}, "r²SCAN+rVV10 against HSE06": {"on_each_member's_sign": {"agree": 2, "disagree": 0}, "on_each_pair's_order": {"agree": 1, "disagree": 0}, "mean_difference": 0.08, "mean_absolute_difference_as_percent_of_the_mean_size": 10.1, "mean_absolute_difference_in_changes_between_members_as_percent_of_their_mean_size": 22.2}, "RPBE against HSE06": {"on_each_member's_sign": {"agree": 2, "disagree": 0}, "on_each_pair's_order": {"agree": 1, "disagree": 0}, "mean_difference": 0.1, "mean_absolute_difference_as_percent_of_the_mean_size": 12.6, "mean_absolute_difference_in_changes_between_members_as_percent_of_their_mean_size": 111.1}}}, {"quantity": "the top's height over the separated reactants, with the site neutral, any molecule in the gas and any carrier at the band edge of the material that each member names, in eV", "methods_and_checks": [{"for": ["0%: a dangling bond on N, backed by three Ga, with GaN"], "about": "Plane-wave PAW DFT, with waves that fade out about a cutoff of 510 eV and end at 561, the one k-point (¼, ¼, ¼) and 0.01 eV of Gaussian smearing. A learned potential proposed each route, and r²SCAN and HSE06 each relaxed its ends and its elastic band, unless a member's note says otherwise. The other hybrids are single points on HSE06's path, and the other functionals on r²SCAN's. Each member has its own lowest route, so the partner atoms can differ, as well as what the series changes. A route has a start and an end. Each is this route's own local minimum, with the reactants or the products side by side, and their lowest form can lie well under it. A site alone was relaxed once from the clean stack's structure, with no search for lower forms. Against 10 measured activation energies of H₂'s reaction with dangling bonds and of the H's loss, with zero-point terms, HSE06 was 0.35 eV off on average (16% of their size). That missed our marks, but beat predicting no change between like cases. The others' mean misses were: HISS 0.36 eV (17%), r²SCAN 0.39 eV (18%). At the Si and Ge of a channel, its barriers counted from H₂ in the gas were on average 0.33 eV too low (21%), and its energies to free an H atom 0.48 eV too high (18%). Some of the measured barriers count from H₂ dissolved in the oxide, which could move that first error by 0.1 eV (6%) either way. Those are all in Si, SiGe, SiC or SiO₂, and no other material's, passivant's or step's energy was checked. On Al₂O₃ on GaN(0001): The disorder of so small a cell leaves a built-in field of about 0.9 V/nm in the film, in HSE06, which shifts its levels with depth. The Al₂O₃ has partly ordered, following the crystal, with its O in five planes, so it is no true glass, though its band edges are taken as the glass's."}, {"for": ["25%: a dangling bond on N, backed by three Al, with Al₀.₂₅Ga₀.₇₅N"], "about": "Plane-wave PAW DFT, with waves that fade out about a cutoff of 510 eV and end at 561, the one k-point (¼, ¼, ¼) and 0.01 eV of Gaussian smearing. A learned potential proposed each route, and r²SCAN and HSE06 each relaxed its ends and its elastic band, unless a member's note says otherwise. The other hybrids are single points on HSE06's path, and the other functionals on r²SCAN's. Each member has its own lowest route, so the partner atoms can differ, as well as what the series changes. A route has a start and an end. Each is this route's own local minimum, with the reactants or the products side by side, and their lowest form can lie well under it. A site alone was relaxed once from the clean stack's structure, with no search for lower forms. Against 10 measured activation energies of H₂'s reaction with dangling bonds and of the H's loss, with zero-point terms, HSE06 was 0.35 eV off on average (16% of their size). That missed our marks, but beat predicting no change between like cases. The others' mean misses were: HISS 0.36 eV (17%), r²SCAN 0.39 eV (18%). At the Si and Ge of a channel, its barriers counted from H₂ in the gas were on average 0.33 eV too low (21%), and its energies to free an H atom 0.48 eV too high (18%). Some of the measured barriers count from H₂ dissolved in the oxide, which could move that first error by 0.1 eV (6%) either way. Those are all in Si, SiGe, SiC or SiO₂, and no other material's, passivant's or step's energy was checked. On Al₂O₃ on Al₀.₂₅Ga₀.₇₅N(0001): The disorder of so small a cell leaves a built-in field of about 0.6 V/nm in the film, in HSE06, which shifts its levels with depth. The Al₂O₃ has partly ordered, following the crystal, with its O in five planes, so it is no true glass, though its band edges are taken as the glass's."}], "members": [{"member": "0%: a dangling bond on N, backed by three Ga, with GaN", "note": "In HSE06 and r²SCAN the start reacted as it relaxed, so it was relaxed again with N6–H286 held apart, at about a learned potential's distance. It is no minimum, and energies that count from it depend on that distance. In HSE06 and r²SCAN the H that is given off ends bonded to Al202, and not as a free atom. In HSE06 and r²SCAN the program warned that the band's barrier is doubtful. In HSE06 and r²SCAN no point of the path is higher than its start, which stands for the top.", "HSE06": 0.68, "HISS": 0.63, "LC-ωPBE": 0.71, "r²SCAN": 0.6, "r²SCAN+rVV10": 0.48, "RPBE": 1.05}, {"member": "25%: a dangling bond on N, backed by three Al, with Al₀.₂₅Ga₀.₇₅N", "note": "In HSE06 and r²SCAN the start reacted as it relaxed, so it was relaxed again with N6–H286 held apart, at about a learned potential's distance. It is no minimum, and energies that count from it depend on that distance. In HSE06 and r²SCAN the start's H₂ is stretched, so it is bound to the site and not free. In HSE06 and r²SCAN the H that is given off ends bonded to Al202, and not as a free atom. In HSE06 and r²SCAN the program warned that the band's barrier is doubtful. In HSE06 and r²SCAN no point of the path is higher than its start, which stands for the top.", "HSE06": 0.6, "HISS": 0.66, "LC-ωPBE": 0.72, "r²SCAN": 0.51, "r²SCAN+rVV10": 0.39, "RPBE": 0.86}], "agreement": {"margin": 0.05, "all methods": {"on_each_member's_sign": {"agree": 2, "disagree": 0}, "on_each_pair's_order": {"agree": 0, "disagree": 0, "too_close_to_tell": 1}}, "HISS against HSE06": {"on_each_member's_sign": {"agree": 2, "disagree": 0}, "on_each_pair's_order": {"agree": 0, "disagree": 0, "too_close_to_tell": 1}, "mean_difference": 0.005, "mean_absolute_difference_as_percent_of_the_mean_size": 8.6, "mean_absolute_difference_in_changes_between_members_as_percent_of_their_mean_size": 137.5}, "LC-ωPBE against HSE06": {"on_each_member's_sign": {"agree": 2, "disagree": 0}, "on_each_pair's_order": {"agree": 0, "disagree": 0, "too_close_to_tell": 1}, "mean_difference": 0.075, "mean_absolute_difference_as_percent_of_the_mean_size": 11.7, "mean_absolute_difference_in_changes_between_members_as_percent_of_their_mean_size": 112.5}, "r²SCAN against HSE06": {"on_each_member's_sign": {"agree": 2, "disagree": 0}, "on_each_pair's_order": {"agree": 1, "disagree": 0}, "mean_difference": -0.085, "mean_absolute_difference_as_percent_of_the_mean_size": 13.3, "mean_absolute_difference_in_changes_between_members_as_percent_of_their_mean_size": 12.5}, "r²SCAN+rVV10 against HSE06": {"on_each_member's_sign": {"agree": 2, "disagree": 0}, "on_each_pair's_order": {"agree": 1, "disagree": 0}, "mean_difference": -0.205, "mean_absolute_difference_as_percent_of_the_mean_size": 32.0, "mean_absolute_difference_in_changes_between_members_as_percent_of_their_mean_size": 12.5}, "RPBE against HSE06": {"on_each_member's_sign": {"agree": 2, "disagree": 0}, "on_each_pair's_order": {"agree": 1, "disagree": 0}, "mean_difference": 0.315, "mean_absolute_difference_as_percent_of_the_mean_size": 49.2, "mean_absolute_difference_in_changes_between_members_as_percent_of_their_mean_size": 137.5}}}, {"quantity": "the reaction energy between the separated reactants and products, in eV", "methods_and_checks": [{"for": ["0%: a dangling bond on N, backed by three Ga, with GaN"], "about": "Plane-wave PAW DFT, with waves that fade out about a cutoff of 510 eV and end at 561, the one k-point (¼, ¼, ¼) and 0.01 eV of Gaussian smearing. A learned potential proposed each route, and r²SCAN and HSE06 each relaxed its ends and its elastic band, unless a member's note says otherwise. The other hybrids are single points on HSE06's path, and the other functionals on r²SCAN's. Each member has its own lowest route, so the partner atoms can differ, as well as what the series changes. A route has a start and an end. Each is this route's own local minimum, with the reactants or the products side by side, and their lowest form can lie well under it. A site alone was relaxed once from the clean stack's structure, with no search for lower forms. Against 10 measured activation energies of H₂'s reaction with dangling bonds and of the H's loss, with zero-point terms, HSE06 was 0.35 eV off on average (16% of their size). That missed our marks, but beat predicting no change between like cases. The others' mean misses were: HISS 0.36 eV (17%), r²SCAN 0.39 eV (18%). At the Si and Ge of a channel, its barriers counted from H₂ in the gas were on average 0.33 eV too low (21%), and its energies to free an H atom 0.48 eV too high (18%). Some of the measured barriers count from H₂ dissolved in the oxide, which could move that first error by 0.1 eV (6%) either way. Those are all in Si, SiGe, SiC or SiO₂, and no other material's, passivant's or step's energy was checked. On Al₂O₃ on GaN(0001): The disorder of so small a cell leaves a built-in field of about 0.9 V/nm in the film, in HSE06, which shifts its levels with depth. The Al₂O₃ has partly ordered, following the crystal, with its O in five planes, so it is no true glass, though its band edges are taken as the glass's."}, {"for": ["25%: a dangling bond on N, backed by three Al, with Al₀.₂₅Ga₀.₇₅N"], "about": "Plane-wave PAW DFT, with waves that fade out about a cutoff of 510 eV and end at 561, the one k-point (¼, ¼, ¼) and 0.01 eV of Gaussian smearing. A learned potential proposed each route, and r²SCAN and HSE06 each relaxed its ends and its elastic band, unless a member's note says otherwise. The other hybrids are single points on HSE06's path, and the other functionals on r²SCAN's. Each member has its own lowest route, so the partner atoms can differ, as well as what the series changes. A route has a start and an end. Each is this route's own local minimum, with the reactants or the products side by side, and their lowest form can lie well under it. A site alone was relaxed once from the clean stack's structure, with no search for lower forms. Against 10 measured activation energies of H₂'s reaction with dangling bonds and of the H's loss, with zero-point terms, HSE06 was 0.35 eV off on average (16% of their size). That missed our marks, but beat predicting no change between like cases. The others' mean misses were: HISS 0.36 eV (17%), r²SCAN 0.39 eV (18%). At the Si and Ge of a channel, its barriers counted from H₂ in the gas were on average 0.33 eV too low (21%), and its energies to free an H atom 0.48 eV too high (18%). Some of the measured barriers count from H₂ dissolved in the oxide, which could move that first error by 0.1 eV (6%) either way. Those are all in Si, SiGe, SiC or SiO₂, and no other material's, passivant's or step's energy was checked. On Al₂O₃ on Al₀.₂₅Ga₀.₇₅N(0001): The disorder of so small a cell leaves a built-in field of about 0.6 V/nm in the film, in HSE06, which shifts its levels with depth. The Al₂O₃ has partly ordered, following the crystal, with its O in five planes, so it is no true glass, though its band edges are taken as the glass's."}], "members": [{"member": "0%: a dangling bond on N, backed by three Ga, with GaN", "note": "In HSE06 and r²SCAN the start reacted as it relaxed, so it was relaxed again with N6–H286 held apart, at about a learned potential's distance. It is no minimum, and energies that count from it depend on that distance. In HSE06 and r²SCAN the H that is given off ends bonded to Al202, and not as a free atom. In HSE06 and r²SCAN the program warned that the band's barrier is doubtful. In HSE06 and r²SCAN no point of the path is higher than its start, which stands for the top.", "HSE06": -0.32, "HISS": -0.34, "LC-ωPBE": -0.4, "r²SCAN": -0.12, "r²SCAN+rVV10": -0.17, "RPBE": -0.02}, {"member": "25%: a dangling bond on N, backed by three Al, with Al₀.₂₅Ga₀.₇₅N", "note": "In HSE06 and r²SCAN the start reacted as it relaxed, so it was relaxed again with N6–H286 held apart, at about a learned potential's distance. It is no minimum, and energies that count from it depend on that distance. In HSE06 and r²SCAN the start's H₂ is stretched, so it is bound to the site and not free. In HSE06 and r²SCAN the H that is given off ends bonded to Al202, and not as a free atom. In HSE06 and r²SCAN the program warned that the band's barrier is doubtful. In HSE06 and r²SCAN no point of the path is higher than its start, which stands for the top.", "HSE06": -0.29, "HISS": -0.32, "LC-ωPBE": -0.39, "r²SCAN": -0.11, "r²SCAN+rVV10": -0.16, "RPBE": 0.01}], "agreement": {"margin": 0.05, "all methods": {"on_each_member's_sign": {"agree": 0, "disagree": 0, "too_close_to_tell": 2}, "on_each_pair's_order": {"agree": 0, "disagree": 0, "too_close_to_tell": 1}}, "HISS against HSE06": {"on_each_member's_sign": {"agree": 2, "disagree": 0}, "on_each_pair's_order": {"agree": 0, "disagree": 0, "too_close_to_tell": 1}, "mean_difference": -0.025, "mean_absolute_difference_as_percent_of_the_mean_size": 8.2, "mean_absolute_difference_in_changes_between_members_as_percent_of_their_mean_size": null}, "LC-ωPBE against HSE06": {"on_each_member's_sign": {"agree": 2, "disagree": 0}, "on_each_pair's_order": {"agree": 0, "disagree": 0, "too_close_to_tell": 1}, "mean_difference": -0.09, "mean_absolute_difference_as_percent_of_the_mean_size": 29.5, "mean_absolute_difference_in_changes_between_members_as_percent_of_their_mean_size": null}, "r²SCAN against HSE06": {"on_each_member's_sign": {"agree": 2, "disagree": 0}, "on_each_pair's_order": {"agree": 0, "disagree": 0, "too_close_to_tell": 1}, "mean_difference": 0.19, "mean_absolute_difference_as_percent_of_the_mean_size": 62.3, "mean_absolute_difference_in_changes_between_members_as_percent_of_their_mean_size": null}, "r²SCAN+rVV10 against HSE06": {"on_each_member's_sign": {"agree": 2, "disagree": 0}, "on_each_pair's_order": {"agree": 0, "disagree": 0, "too_close_to_tell": 1}, "mean_difference": 0.14, "mean_absolute_difference_as_percent_of_the_mean_size": 45.9, "mean_absolute_difference_in_changes_between_members_as_percent_of_their_mean_size": null}, "RPBE against HSE06": {"on_each_member's_sign": {"agree": 0, "disagree": 0, "too_close_to_tell": 2}, "on_each_pair's_order": {"agree": 0, "disagree": 0, "too_close_to_tell": 1}, "mean_difference": 0.3, "mean_absolute_difference_as_percent_of_the_mean_size": 98.4, "mean_absolute_difference_in_changes_between_members_as_percent_of_their_mean_size": null}}}]}